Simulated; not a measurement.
{"formula": "C12H19Cl3O3Si2", "space_group": "P-1", "property": "band gap", "method": {"name": "HSE06, without phonons or spin–orbit coupling, but for the values that name the coupling", "program": "dft", "known_error": "In our tests on crystals of molecules or rare-gas atoms, HSE06's gap was 2 to 4.6 eV narrower than our G₀W₀'s and 3.8 narrower than one measured band gap, though 0.3 above one edge of absorption."}, "notes": ["HSE06's band edges were sought on its k-mesh, at points where the ground state's bands lie at or near their edges, and where its own levels pointed to a narrower gap. So a place that symmetry doesn't fix is usually taken from those bands, and is only rough.", "Coordinates of k are in the reciprocal axes of the conventional cell."], "structure": {"cell": {"a": 7.905, "b": 8.637, "c": 12.721, "alpha": 104.66, "beta": 100.3, "gamma": 97.95}, "sites": [["H", "2i", -0.0118, 0.413, 0.077], ["H", "2i", 0.0367, 0.8834, 0.4224], ["H", "2i", 0.1014, 0.135, 0.7426], ["H", "2i", 0.1065, 0.2641, 0.0223], ["H", "2i", 0.1951, 0.3115, 0.7091], ["H", "2i", 0.2133, 0.3126, 0.8512], ["H", "2i", 0.1847, 0.429, 0.5371], ["H", "2i", 0.2228, 0.2268, 0.4901], ["H", "2i", 0.2553, 0.7118, 0.081], ["H", "2i", 0.3123, 0.5482, -0.0126], ["H", "2i", 0.3193, 0.3857, 0.4397], ["H", "2i", 0.3846, 0.1133, 0.756], ["H", "2i", 0.3929, 0.5612, 0.8095], ["H", "2i", 0.4256, 0.9115, 0.726], ["H", "2i", 0.4749, 0.686, 0.0957], ["H", "2i", 0.4549, 0.269, 0.0971], ["H", "2i", 0.4785, 0.3078, 0.243], ["H", "2i", 0.46, 0.1833, 0.4257], ["H", "2i", 0.4612, 0.9393, 0.326], ["Si", "2i", -0.0066, 0.2084, 0.1722], ["Si", "2i", 0.3039, 0.4912, 0.1698], ["C", "2i", 0.0876, 0.3438, 0.0999], ["C", "2i", 0.1292, 0.2681, 0.7678], ["C", "2i", 0.1461, 0.8217, 0.416], ["C", "2i", 0.1551, 0.7082, 0.3189], ["C", "2i", 0.2803, 0.3566, 0.5117], ["C", "2i", 0.2867, 0.8604, 0.5077], ["C", "2i", 0.2976, 0.6281, 0.3089], ["C", "2i", 0.3391, 0.6209, 0.0746], ["C", "2i", 0.4154, 0.0165, 0.6937], ["C", "2i", 0.4311, 0.7851, 0.5035], ["C", "2i", 0.4348, 0.6718, 0.4042], ["C", "2i", 0.477, 0.365, 0.1757], ["O", "2i", 0.0259, 0.6685, 0.2245], ["O", "2i", 0.274, 0.9765, 0.5986], ["O", "2i", 0.4247, 0.4011, 0.6054], ["Cl", "2i", 0.0808, 0.6711, 0.6886], ["Cl", "2i", 0.1652, 0.0688, 0.2209], ["Cl", "2i", 0.2268, 0.953, 0.9286]], "relaxed_in": "r²SCAN+rVV10", "starting_structure": "a measured one from the Crystallography Open Database"}, "values": {"band_gap_eV": 4.93, "gap_type": "indirect", "valence_top_at": "zone-boundary point k = (0.5, −0.5, 0.5)", "conduction_bottom_at": "near k = (0.07, 0.35, −0.17)", "least_direct_gap_eV": 4.96, "least_direct_gap_at": "zone-boundary point k = (0.5, −0.5, 0.5)", "band_gap_with_spin_orbit_eV": 4.93}, "ground_state": {"method": "r²SCAN+rVV10", "program": "dft", "energy_above_hull_meV_per_atom": 258, "band_gap_eV": 4.12, "magnetic_order": "none"}, "notes_on_the_results": {"notes": ["Spin–orbit coupling doesn't change the gap in r²SCAN on this structure, and so is taken not to change HSE06's.", "The remaining notes are on the crystal's structure and ground state.", "Its volume ends 7% smaller than in the measured structure from which it began. The calculation leaves out thermal and zero-point expansion."]}, "run_times": {"this_property": ["HSE06 single point with band energies (78 atoms, 8 k-points, bands at 5 k-points): 29 s on 32 vCPUs (AMD EPYC).", "r²SCAN single point, 2 runs (78 atoms): 22 s (18 k-points) and 54 s (60 k-points) on 16 vCPUs (Intel Xeon).", "r²SCAN single point with band energies, 2 runs (78 atoms, 18 k-points): 28 s (bands at 65 k-points) and 68 s (bands at 47 k-points) on 16 vCPUs.", "r²SCAN+SOC single point with band energies (78 atoms, 18 k-points, with a search for the band edges over many further k-points): 70 s on 16 vCPUs (Intel Xeon).", "Together these used 80 vCPU-minutes.", "Of these, the runs added for a study of the band edges with spin–orbit coupling (methods run: r²SCAN, r²SCAN+SOC) used 65 vCPU-minutes.", "A calculation may also rest on runs that weren't added for it."]}}